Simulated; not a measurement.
{"formula": "Ca2ThSi8O20", "space_group": "I422", "property": "point defect", "of": {"defect": "Al on Si's site"}, "method": {"name": "r²SCAN supercell at one k-point, searched from several starting structures in PBEsol, corrected for its size, and set against HSE06's band edges", "program": "VASP 6.6.1, with our DFT code for the band edges and the permittivity, and pydefect 0.10.1 for the correction", "known_error": "Twenty-four acceptors' levels were 0.26 eV from measured ones on average, and mostly too deep; formation energies were 0.5 eV off for Schottky and Frenkel pairs, nearly all in halides, and a like calculation of neutral oxygen vacancies was 0.8 eV off."}, "notes": ["Charges from +1 to −1 were calculated, in a supercell of 124 atoms whose images lie 10.6 Å apart. There, at one mean-value k-point, away from Γ, VASP relaxed ten defect structures with PBEsol, and then, with r²SCAN, the best at each charge that the defect held. A relaxation stops, often at its first step in the second functional, once it is predicted to gain under 4 meV more in the first or 8 meV in the second, and that gain is counted. One that runs out of steps may have up to 50 meV left. The size correction (after Kumagai and Oba) uses a static permittivity of 6.1 to 7.1 by axis.", "The remaining notes are on the crystal's structure and ground state.", "The gap in r²SCAN is typically 20 to 30% too narrow, by our tests."], "caution": "Some of these results are doubtful; see the notes after them.", "values": {"host_band_gap_eV": 6.79, "stable_charges": [0, -1], "transition_levels": [{"charges": "0/-1", "above_valence_band_eV": 1.59, "below_conduction_band_eV": 5.2}], "formation_energy_with_fermi_level_at_valence_band_top_eV": {"+1": 2.4, "0": 2.14, "-1": 3.74}, "formation_energy_with_fermi_level_in_mid_gap_eV": 0.34, "growth_for_these_energies": {"favours_the_defect": "most", "chemical_potentials_from_elements_at_0_K_eV": {"Al": -6.87, "Si": -6.86}, "in_equilibrium_with": ["O₂ gas at 1000 K and 1 bar", "solid SiO₂ from the Materials Project", "solid ThSiO₄ from the Materials Project", "solid Ca₃Al₂Si₃O₁₂ from the Materials Project"]}, "unpaired_electrons": {"0": 1, "-1": 0}, "capture_of_a_carrier": {"charge_before": 0, "captures": "electron", "zero_phonon_line_eV": 5.2, "relaxation_energy_eV": 1.34, "mean_phonon_energy_meV": 71, "huang_rhys_factor": 18.9, "classical_barrier_to_nonradiative_capture_eV": 2.76, "emission_peak_if_radiative_eV": 3.85, "emission_width_at_300_K_eV": 0.78}}, "structure": {"cell": {"a": 7.478, "c": 15.041}, "sites": [["Ca", "4c", 0, 0.5, 0], ["Th", "2a", 0, 0, 0], ["Si", "16k", 0.1674, 0.2479, 0.6474], ["O", "8j", 0.2037, 0.7037, 0.25], ["O", "16k", 0.0485, 0.2463, 0.3733], ["O", "16k", 0.106, 0.2569, 0.9193]], "relaxed_in": "r²SCAN", "starting_structure": "a measured one from the Crystallography Open Database"}, "ground_state": {"method": "r²SCAN", "program": "our DFT code", "energy_above_hull_meV_per_atom": 0, "magnetic_order": "none"}, "notes_on_the_results": {"notes": ["Aligned by the mean electrostatic potential, HSE06's valence-band top lies 0.83 eV below r²SCAN's, and its conduction-band bottom 0.35 eV above r²SCAN's, whose gap is 5.60 eV with the supercell's settings. These values leave out spin–orbit coupling, which hardly changes the ground state's gap. Unless it is said below, a deep level stays put while those edges move, so its depth changes by that edge's shift.", "No positive state was found to be stable in the gap (though the crossing (+1/0) lies only 0.26 eV inside the valence band).", "At a charge of −1, it has 4 O at 1.70 to 1.76 Å, where Si had 4 O at 1.59 to 1.64 Å. At a charge of 0, with one unpaired electron and 70% of the atoms' spin on one O, it has 4 O at 1.69 to 1.78 Å, where Si had 4 O at 1.59 to 1.64 Å.", "At a charge of +1 it or the atoms near it can rearrange, but the best such structure that was found misses being stable by 0.26 eV where it comes nearest: it has 4 O at 1.67 to 1.79 Å, where Si had 4 O at 1.59 to 1.64 Å, and one O atom has moved 1.5 Å off its site, and two O have formed a bond of 1.57 Å.", "At a charge of 0 the defect can capture an electron from the conduction-band bottom, which frees 5.20 eV. The atoms then move, by 3.1 amu^½ Å in mass-weighted distance, and give 1.34 eV to phonons, so the emission peaks at 3.85 eV. Of that relaxation, 0.35 eV is the correction for the cell's size, mostly for the ions' polarisation beyond it. The motion and its forces are only those within the cell. By the forces that set off that motion, the phonons' mean energy is 71 meV, and so the Huang–Rhys factor is 19. That makes the band 0.73 eV wide at half its height in the cold, and 0.78 eV at 300 K. The two states' parabolas cross 2.8 eV up, which is the classical barrier to capture without light. Any error in HSE06's gap passes into these energies. Stiff modes rule the phonons' mean energy, so the Huang–Rhys factor is a lower bound. In our tests in GaN, this method's emission peaks were 0.15 to 0.9 eV too low.", "O₂ is taken as no richer than at 1000 K and 1 bar, and all else is at 0 K. With the Fermi level less than 3.05 eV below the conduction-band bottom its energy is below zero, so it would form until it had pushed the Fermi level back.", "Only the nearest neighbours are listed, so longer bonds may be left out. HSE06 often makes so wide a gap too narrow, by a few tenths of an eV or, in the widest, by over 2 eV, so levels may lie further from one edge or both than is given, and one just inside the true gap may be missed. The edges' error also passes into the formation energies of charged states, and of those with a shallow or localised carrier."]}, "run_times": {"this_property": ["Our DFT code, r²SCAN single point (31 atoms, 3×3×3 k-mesh): 19 s on 4 vCPUs (AMD EPYC).", "Our DFT code, HSE06 single point (31 atoms, 16 k-points): 49 s on 16 vCPUs (AMD EPYC).", "Our DFT code, r²SCAN single point with band energies (31 atoms, 75 k-points, bands at 4 k-points): 32 s on 4 vCPUs (AMD EPYC).", "Our DFT code, r²SCAN DFPT Γ-point phonons, permittivity and Born charges with their ground state (31 atoms, 3×3×3 k-mesh, further k-points of its own for the field's response): 73 s on 16 vCPUs (AMD EPYC).", "pydefect, finite-size charge corrections, 11 runs: 2 to 4 s each on 4 vCPUs, summing to 32 s.", "Its runs, timed or not, include those on the perfect crystal, and any on an element, but not those behind its hull of competing phases."]}}